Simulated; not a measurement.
{"formula": "Cs3KMg2Cl8", "space_group": "P-3m1", "property": "band gap", "method": {"name": "HSE06, without phonons or spin–orbit coupling, but for the values that name the coupling", "program": "dft"}, "values": {"band_gap_eV": 6.43, "gap_type": "direct", "valence_top_at": "Γ", "conduction_bottom_at": "Γ", "least_direct_gap_eV": 6.43, "band_gap_with_spin_orbit_eV": 6.39}, "structure": {"cell": {"a": 7.461, "c": 9.711}, "sites": [["Cs", "1a", 0, 0, 0], ["Cs", "2d", "1/3", "2/3", 0.3779], ["K", "1b", 0, 0, 0.5], ["Mg", "2d", "1/3", "2/3", 0.8051], ["Cl", "2d", "1/3", "2/3", 0.0399], ["Cl", "6i", 0.1708, 0.8292, 0.7005]], "relaxed_in": "r²SCAN+rVV10", "starting_structure": "a calculated one from the Alexandria database"}, "ground_state": {"method": "r²SCAN+rVV10", "program": "dft", "energy_above_hull_meV_per_atom": 62, "band_gap_eV": 5.7, "magnetic_order": "none"}, "notes_on_the_results": {"notes": ["The gap with spin–orbit coupling is HSE06's, less the 0.04 eV that the coupling takes from the gap in r²SCAN on this structure."], "on_the_method": {"known_error": "In our tests on 19 halides to which it gave over 6 eV, HSE06 was 2 eV narrower than the measured gap on average."}}, "run_times": {"this_property": ["HSE06 single point with band energies (14 atoms, 18 k-points, bands at 2 k-points): 29 s on 16 vCPUs (Intel Xeon).", "r²SCAN single point, 2 runs (14 atoms): 14 s (18 k-points) and 29 s (100 k-points) on 4 vCPUs (Intel Xeon).", "r²SCAN single point with band energies, 2 runs (14 atoms, 18 k-points): 16 s (bands at 7 k-points) and 33 s (bands at 25 k-points) on 4 vCPUs (Intel Xeon).", "r²SCAN+SOC single point with band energies (14 atoms, 18 k-points, with a search for the band edges over many further k-points): 16 s on 16 vCPUs (Intel Xeon).", "Together these used 18 vCPU-minutes.", "Of these, the runs added for a study of the band edges with spin–orbit coupling (methods run: r²SCAN, r²SCAN+SOC) used 10 vCPU-minutes.", "A calculation may also rest on runs that weren't added for it."]}}